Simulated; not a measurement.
{"formula": "Ni2RhPt9", "space_group": "P4/mmm", "property": "magnetic ground state among collinear orders", "method": {"name": "r²SCAN", "program": "dft", "known_error": "On metals of V to Ni other than oxides and halides in our tests, it told rightly whether a magnet has a net moment or is an antiferromagnet in 82 of 96, made strong magnets' net moments 14% too large on average, and gave moments to 13 of 22 that have no magnetic order. Its competing phases and elements may have used any of our builds. Put on one zero, their energies agreed within 0.13 meV per atom in nine of ten, but about one magnetic run in fifty ended in another state."}, "notes": ["The moments are spins alone, and a site's is that within a sphere whose radius is about 0.4 of its atom's shortest bond.", "A label such as Pt1 counts that element's sites, in the structure's order.", "The values with spin–orbit coupling rest on a further run, with no atom moved and the spins started along c. All the others leave it out.", "Moments that are too large can reverse the polarisation's sign, as they do in iron.", "In our tests r²SCAN made most magnetic metals' net moments too large, a few by over half. A weak moment can be several times too large, and even a large one may not be real.", "The magnetic orders were compared without spin–orbit coupling, which is strong on Rh, and can change which is lowest."], "caution": "Some of these results are doubtful; see the notes after them.", "structure": {"cell": {"a": 3.874, "c": 11.618}, "sites": [["Ni", "2g", 0, 0, 0.335], ["Rh", "1a", 0, 0, 0], ["Pt", "1c", 0.5, 0.5, 0], ["Pt", "2e", 0, 0.5, 0.5], ["Pt", "2h", 0.5, 0.5, 0.3357], ["Pt", "4i", 0, 0.5, 0.1708]], "relaxed_in": "r²SCAN", "starting_structure": "a calculated one from the Alexandria database"}, "values": {"magnetic_order": "ferromagnetic", "kind_of_order_is_decided_in_this_method": true, "net_moment_μB_per_formula_unit": 5.88, "magnetisation_T": 0.39, "site_moments_μB": {"Ni": 1.08, "Rh": 0.96, "Pt1": 0.38, "Pt2": 0.27, "Pt3": 0.31, "Pt4": 0.37}, "spin_polarisation_at_fermi_level_percent": -38, "with_spin_orbit": {"sizes_of_spin_moments_μB": {"Ni": 1.03, "Rh": 0.85, "Pt": 0.27}, "net_spin_moment_μB_per_formula_unit": 5.12}, "without_it_on_the_same_k_points": {"sizes_of_spin_moments_μB": {"Ni": 1.07, "Rh": 0.94, "Pt": {"from": 0.21, "to": 0.34}}, "net_spin_moment_μB_per_formula_unit": 5.41}, "list_of_orders": [{"order": "parallel spins", "energy_meV_per_magnetic_atom": 0}, {"order": "spins opposed in all of the Ni–Ni pairs at 3.83 Å and none at 3.87 Å", "energy_meV_per_magnetic_atom": 24}, {"order": "spins opposed in all of the Ni–Ni pairs at 3.83 Å and all at 3.87 Å (0.7 μB on Rh and no moment on Pt)", "energy_meV_per_magnetic_atom": 31}, {"order": "spins opposed in none of the Ni–Ni pairs at 3.83 Å and half at 3.87 Å (0.7 μB on Rh and no moment on Pt)", "energy_meV_per_magnetic_atom": 40}]}, "ground_state": {"method": "r²SCAN", "program": "dft", "energy_above_hull_meV_per_atom": 11}, "notes_on_the_results": {"notes": ["By their coarse meshes of k-points, the list's energies can be several meV off.", "The polarisation is averaged over about 0.1 eV, and is negative since it favours the minority spin.", "This is the lowest state found from 19 collinear starts. The list's distances and energies, per Ni or Rh atom, are from rougher runs with fewer k-points, on the structure relaxed from parallel spins. With the two compared states relaxed and with the full k-points, the best other state lies 22 meV per Ni or Rh atom higher. The list leaves out further states, from +40 up."]}}